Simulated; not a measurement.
{"formula": "Ti2S3", "space_group": "P2_1/m", "property": "electric field gradients and quadrupole couplings", "method": {"name": "r²SCAN", "program": "dft", "known_error": "In our tests on 74 crystals, 83 quadrupole couplings of various elements lay typically 10% from the measured ones, and within 25% four times in five, though small ones can be far off."}, "notes": ["The gradients are for atoms at rest. Vzz is the tensor's principal value of largest size. A coupling is the size of eQVzz/h, for the isotope's tabulated quadrupole moment Q (Stone, IAEA, INDC(NDS)-0833, 2021). A site's number counts its element's sites in the structure's order.", "The remaining notes are on the crystal's structure and ground state.", "The crystal lies 23 meV per atom above another structure of this formula, one built by analogy with a form of Hf₂Se₃, in space group Cc."], "caution": "Some of these results are doubtful; see the notes after them.", "values": {"sites": {"Ti1": {"Vzz_1e21_V_per_m2": 2.83, "asymmetry": 0.63, "Vzz_axis": "along b", "isotope": "49Ti", "quadrupole_coupling_size_MHz": 16.9, "highest_NQR_line_MHz": 3.47}, "Ti2": {"Vzz_1e21_V_per_m2": -4.06, "asymmetry": 0.07, "Vzz_axis": "at 56° to its shortest bond (to S)", "isotope": "49Ti", "quadrupole_coupling_size_MHz": 24.2, "highest_NQR_line_MHz": 5.19}, "S1": {"Vzz_1e21_V_per_m2": 1.21, "asymmetry": 0.41, "isotope": "33S", "quadrupole_coupling_size_MHz": 2.03, "highest_NQR_line_MHz": 1.04}, "S2": {"Vzz_1e21_V_per_m2": -1.25, "asymmetry": 0.44, "isotope": "33S", "quadrupole_coupling_size_MHz": 2.1, "highest_NQR_line_MHz": 1.09}, "S3": {"Vzz_1e21_V_per_m2": -1.84, "asymmetry": 0.1, "isotope": "33S", "quadrupole_coupling_size_MHz": 3.09, "highest_NQR_line_MHz": 1.55}}}, "structure": {"cell": {"a": 6.134, "b": 3.445, "c": 8.722, "beta": 103.82}, "sites": [["Ti", "2e", 0.1355, 0.25, 0.1535], ["Ti", "2e", 0.2756, 0.25, 0.5016], ["S", "2e", 0.5199, 0.25, 0.3248], ["S", "2e", 0.7551, 0.25, 0.0019], ["S", "2e", 0.9683, 0.25, 0.6606]], "relaxed_in": "r²SCAN", "starting_structure": "a calculated one from the Alexandria database"}, "ground_state": {"method": "r²SCAN", "program": "dft", "energy_above_hull_meV_per_atom": 23, "magnetic_order": "none"}, "notes_on_the_results": {"notes": ["At S1, S2 and S3, a coarser mesh of k-points may change the gradient by up to a quarter, or by 0.04 × 10²¹ V/m² where it is small."]}, "run_times": {"this_property": ["r²SCAN single point with electric field gradients, 2 runs (10 atoms): 16 s (1,056 k-points) and 29 s (2,240 k-points) on 16 vCPUs (AMD EPYC)."]}}